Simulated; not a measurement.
{"formula": "NaBiCd2F8", "space_group": "I4/mmm", "property": "Bader charges", "method": {"name": "r²SCAN, with Bader's analysis of the density", "program": "our DFT code", "known_error": "In our tests on over 100 crystals, our DFT code's and VASP's mean charges of an element differed by 0.01 e in the median, and by about 0.3 e at most, in perchlorates, where our DFT code's match a calculation with all the electrons."}, "notes": ["A Bader charge is not an oxidation state: in a salt it's usually smaller, and in an alloy it also counts how the atoms share the space.", "Our own script averages the atoms' charges, and gives any maximum of the density on a bond between two like atoms of a non-metal or metalloid to those atoms.", "The values leave out spin–orbit coupling.", "The remaining notes are on the crystal's structure and ground state.", "Without spin–orbit coupling, the gap in r²SCAN of a compound of Pb, Bi or Po can be far wider than the real one, as it is in PbTe and Bi₂Te₃.", "With spin–orbit coupling a gap in r²SCAN is usually too narrow, so it needn't be nearer the real one than the gap without."], "structure": {"cell": {"a": 5.447, "c": 10.947}, "sites": [["Na", "2a", 0, 0, 0], ["Bi", "2b", 0, 0, 0.5], ["Cd", "4d", 0, 0.5, 0.25], ["F", "16m", 0.2464, 0.2464, 0.3723]], "relaxed_in": "r²SCAN", "starting_structure": "a calculated one, made by putting other elements into a structure from the Materials Project or the Crystallography Open Database and relaxing it with the learned potential PET-OMat"}, "values": {"mean_charges_e": {"Na": 0.91, "Bi": 2.27, "Cd": 1.53, "F": -0.78}, "mean_basin_volumes_Å3": {"Na": 8.0, "Bi": 16.2, "Cd": 13.9, "F": 13.8}}, "ground_state": {"method": "r²SCAN", "program": "our DFT code", "energy_above_hull_meV_per_atom": 4, "magnetic_order": "none"}, "run_times": {"this_property": ["Our DFT code, r²SCAN single point with Bader charges (12 atoms, 245 k-points): 13 s on 4 vCPUs (Intel Xeon)."]}}